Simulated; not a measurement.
{"formula": "Bi2CdS4", "space_group": "C2/m", "property": "relaxed structure and ground state", "method": {"name": "r²SCANh", "program": "dft", "in_general": "The crystal is relaxed with density functional theory in a plane-wave PAW code, using r²SCANh, a hybrid of r²SCAN with a tenth of exact exchange, with spin. DFT starts from a learned potential's guess (PET-MAD or PET-OMat) where that lies near the starting structure, and from the starting structure too where the guess goes far. A few collinear magnetic orders are tried wherever a moment survives, and the relaxation keeps the starting symmetry unless such an order lowers it. All this is at 0 K, for perfectly ordered crystals, without zero-point energy, spin–orbit coupling, a Hubbard U or long-range dispersion forces. Here r²SCAN relaxes each crystal first and searches its magnetic orders. r²SCANh then relaxes it again on a coarser k-mesh, and its energy is corrected to the usual mesh by the change that r²SCAN shows between the two. That leaves an error of about 2 meV per atom in an insulator, and up to 20 in a metal. Where both functionals give a crystal no moments and a gap of over 0.15 eV, and r²SCAN shows that the coarser mesh displaces its structure, that is corrected in the same way.", "caveats": ["Spin–orbit coupling, which is left out, may narrow this gap. In our tests on 266 insulators with bismuth, pooled over methods from PBE and r²SCAN to hybrids and G₀W₀, it took 0.45 eV off the gap in the median, and up to 1.7."]}, "values": {"volume_Å3_per_atom": 25.23, "density_g_per_cm3": 6.19, "formation_energy_eV_per_atom": -0.529, "band_gap_eV": 2.23, "least_direct_gap_eV": 2.4, "magnetic_order": "none"}, "structure": {"cell": {"a": 13.146, "b": 3.987, "c": 14.952, "beta": 115.64}, "sites": [["Bi", "4i", 0.2207, 0, 0.3701], ["Bi", "4i", 0.3501, 0, 0.1363], ["Cd", "2a", 0, 0, 0], ["Cd", "2c", 0, 0, 0.5], ["S", "4i", 0.0027, 0, 0.1735], ["S", "4i", 0.1732, 0, 0.6785], ["S", "4i", 0.3361, 0, 0.9581], ["S", "4i", 0.3881, 0, 0.5502]], "relaxed_in": "r²SCANh", "starting_structure": "a calculated one from the Open Quantum Materials Database", "before_relaxation": {"space_group": "C2/m", "cell": {"a": 13.383, "b": 4.022, "c": 14.665, "beta": 116.51}, "sites": [["Bi", "4i", 0.2178, 0, 0.3686], ["Bi", "4i", 0.3482, 0, 0.1395], ["Cd", "2a", 0, 0, 0], ["Cd", "2c", 0, 0, 0.5], ["S", "4i", 0.0026, 0, 0.1753], ["S", "4i", 0.1722, 0, 0.6798], ["S", "4i", 0.332, 0, 0.9537], ["S", "4i", 0.389, 0, 0.5576]]}}, "notes_on_the_results": {"notes": ["Relaxed Bi₂CdS₄: space group C2/m, 14 atoms in the primitive cell, 25.23 Å³ per atom, 6.19 g/cm³", "Neighbours: Bi1 has 6 S at 2.64 to 3.09 Å. Bi2 has 5 S (1 at 2.59, 2 at 2.71 and 2 at 2.99 Å) [2 more S at 3.53 Å]. Cd1 and Cd2 have 6 S at 2.58 to 2.80 Å [CdS₆ octahedron, angles 84 to 96°]. S1 has 1 Cd at 2.58 Å and 3 Bi (2 at 2.71 and 1 at 3.09 Å). S2 has 1 Cd at 2.65 Å and 2 Bi at 2.71 Å. S3 and S4 have 3 Bi (1 at 2.59 to 2.64 and 2 at 2.98 to 2.99 Å) and 2 Cd at 2.77 to 2.80 Å. The shortest Bi–Cd distance is 3.88 Å, Bi–Bi 3.99 Å and Cd–Cd 3.99 Å.", "The strongest bonds, judged by their lengths, form layers, and the shortest contact between those is Bi–S at 3.09 Å.", "Formation energy: −0.529 eV per atom, from rhombohedral Bi (space group R-3m), hcp Cd (space group P6_3/mmc) and orthorhombic S₈ (space group Fddd).", "Magnetism: no moments.", "r²SCAN had relaxed the crystal to 25.15 Å³ per atom.", "Band gap (r²SCANh): 2.23 eV, indirect, from a point near k = (0, 0.15, 0.49) to a point near k = (0.66, 0, −0.02). The least direct gap is 2.40 eV, at a point near k = (0.62, 0, −0.01). Spin–orbit coupling, which is left out, may narrow this gap. In our tests on 266 insulators with bismuth, pooled over methods from PBE and r²SCAN to hybrids and G₀W₀, it took 0.45 eV off the gap in the median, and up to 1.7. On this structure r²SCAN's gap is 1.77 eV, and its least direct gap is 1.93 eV. Here k is in the reciprocal axes of the conventional cell."]}, "run_times": {"this_calculation": ["The learned potential PET-MAD, first guess at the structure, which DFT may not use (14 atoms): 14 s on 4 vCPUs (AMD EPYC).", "r²SCAN single point, 2 runs (14 atoms): 5 s (25 k-points) and 20 s (36 k-points, spin-polarised) on 4 vCPUs.", "r²SCAN single point (14 atoms, 120 k-points): 6 s on 16 vCPUs (AMD EPYC).", "r²SCAN relaxation, 2 runs (14 atoms): 10 s (144 k-points, 2 steps) and 14 s (36 k-points, 7 steps) on 16 vCPUs.", "r²SCANh relaxation (14 atoms, 25 k-points, 7 steps): 59 s on 16 vCPUs (AMD EPYC).", "r²SCAN single point with band energies, 2 runs (14 atoms, 36 k-points): 6 s (bands at 54 k-points) and 13 s (bands at 99 k-points) on 16 vCPUs.", "r²SCAN single point with band energies (14 atoms, 36 k-points, bands at 25 k-points): 9 s on 4 vCPUs (AMD EPYC).", "r²SCANh single point with band energies (14 atoms, 36 k-points, bands at 9 k-points): 55 s on 16 vCPUs (AMD EPYC).", "Together these used 47 vCPU-minutes."]}}